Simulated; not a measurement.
{"material": "amorphous SiO₂/largely crystalline HfO₂ with an oxide layer of 75% Lu and 25% Sc", "family": "dipole layers between amorphous silica and largely crystalline hafnia", "design": {"dopant": "Sc", "codopant": "Lu", "share": 75}, "added_cations_1e14_per_cm2": {"Lu": 5.44, "Sc": 1.81}, "method": "Learned potentials made this structure. NEP89 quenched the two films, and PET-MAD relaxed them, and then, with every mass set to 25 u, melted the middle of the stack at 5000 K, held it at 3200 K for 4.5 ps, cooled it to 1400 K in 9 ps and then to 100 K, and relaxed it. r²SCAN at 500 eV (PAW, Γ point, dipole correction) then relaxed it for up to 12 steps, towards 0.12 eV/Å. Atoms tagged 0 stayed where the potentials put them, and those tagged 2 moved as one body. The undoped stacks' and crystalline oxides' values were calculated beforehand in the DFT code, with the same PAW files. A threshold shift is the vacuum step of a blank, which is the same stack with a layer of HfO₂, less this stack's.", "check_against_measurements": "This method missed its check: for six elements, differences between mean shifts were 0.32 V off, where 0.25 was allowed and predicting no change gives 0.44. That supports a large change's direction, and not its size. The other quantities are unchecked. No measured shift was compared for Lu. Measured with Sc alone, in other stacks: −0.05 V for a whole film of its oxide, with fixed charge taken out (Adachi et al., ECS Transactions 11(4), 157, 2007).", "limits": "There is no silicon channel, gate metal or fixed charge, and the layer was put at the interface by hand. The potentials have no explicit long-range electrostatics. PET-MAD's energies favour large dipoles more than r²SCAN's do, so it probably exaggerates differences between layers. The slab's free faces can set its gap. The melt's height is fixed by an assumed volume for each oxide, which the added thickness mostly repeats.", "note": "This is one small glass. Its step scatters from glass to glass by 0.6 to 1.2 V, depending on the layer, so only the mean of many is a prediction. A state's shares are as the DFT code divides it among the atoms, and another division would give other shares.", "zero_of_the_shifts": "The blank only adds HfO₂ to HfO₂, which should shift nothing, yet its vacuum step lies 0.26 ± 0.05 V from that of the stack with no layer, for an unknown cause. So the zero of these shifts is unsure by about that much, and those from the blank were mostly more negative than the measured ones. This layer's mean shift is negative from the blank and positive from the stack with no layer, so the calculation doesn't show which way it moves a threshold.", "threshold_shift_of_all_cells_V": {"mean": -0.256, "standard_error": 0.078, "cells": 124, "mean_from_the_stack_with_no_layer": 0.012}, "r2SCAN": {"vacuum_step_hafnia_less_silica_eV": -0.92, "slab_gap_eV": 4.12, "highest_filled_state_shares": {"O": 0.95, "Si": 0.0, "Hf": 0.05, "Lu": 0.0, "Sc": 0.0}, "lowest_empty_state_shares": {"O": 0.54, "Si": 0.03, "Hf": 0.2, "Lu": 0.18, "Sc": 0.05}, "threshold_shift_V": -0.309, "largest_force_left_eV_per_angstrom": 0.104, "dopants": {"Lu": {"effective_coordination_number": 5.47, "oxygen_bond_angstrom": 2.22, "share_of_its_oxygens_on_Si": 0.25, "share_of_its_oxygens_on_Hf": 0.89}, "Sc": {"effective_coordination_number": 5.0, "oxygen_bond_angstrom": 2.067, "share_of_its_oxygens_on_Si": 0.45, "share_of_its_oxygens_on_Hf": 0.73}}, "Si_O_Si_bridges": 42, "oxygens_on_one_Si": 12, "O_O_bonds": 0}, "structure_from_the_learned_potentials": {"cell_angstrom": [10.5, 10.5, 29.0], "elements": "O Si O O Si Si O O O O O Si O Si O Si O O Si O O O O Si Si O Si O Si O Si O O O Si Si O O Si O O O Si O Si O Si Si Si O O O Si Si O O O Si O O O O O O O Si O O O O O O O O O Hf Hf O O O O O O O O Hf O O O O O O O Hf O O O O O O Hf Hf O O O O Hf O Hf Hf O O O Hf Hf O O O O Hf O O O Hf O Hf O O O Hf Hf Hf O Hf O Hf O Hf Hf Hf Hf O O Hf Lu Lu Sc Lu Sc O O O O O O O Lu O Lu Lu O O O O", "tags": "10000011001001100010110110111100101010111001000100110000111000100000101021221112222212211222121221111221111112211112122111212222222222111122111111111111111111111111", "positions_angstrom": [[8.352, 9.42, 9.819], [5.124, 1.172, 6.418], [5.323, 3.706, 8.756], [8.865, 1.651, 6.121], [7.66, 2.62, 6.64], [10.136, 1.412, 7.091], [7.98, 1.187, 12.319], [3.624, 0.544, 10.615], [8.237, 4.099, 6.387], [4.528, 6.225, 8.762], [4.795, 8.656, 17.655], [8.641, 9.618, 8.248], [7.549, 8.554, 5.396], [0.733, 10.256, 11.326], [1.613, 0.223, 12.638], [0.167, 6.698, 8.782], [8.772, 8.165, 7.546], [3.753, 8.69, 9.223], [2.939, 10.02, 9.601], [9.89, 0.076, 7.969], [1.124, 3.419, 10.277], [5.334, 1.271, 12.943], [0.75, 8.021, 7.986], [7.557, 3.725, 14.764], [9.628, 7.679, 11.694], [2.434, 0.303, 8.282], [7.174, 8.766, 10.723], [7.948, 7.76, 11.78], [2.194, 4.201, 11.179], [3.312, 4.669, 10.158], [5.025, 7.752, 8.807], [9.002, 6.321, 5.578], [6.205, 1.814, 10.477], [10.246, 2.674, 8.12], [8.944, 2.497, 12.393], [6.013, 2.256, 8.953], [10.139, 9.199, 11.882], [3.163, 4.462, 7.359], [10.378, 2.507, 9.841], [3.105, 3.223, 12.148], [6.344, 9.855, 11.523], [3.552, 1.296, 6.038], [1.809, 5.321, 7.056], [6.628, 5.073, 14.785], [9.44, 5.14, 6.606], [1.423, 5.681, 8.609], [2.34, 0.419, 6.672], [10.39, 3.746, 16.007], [8.935, 7.883, 5.937], [7.305, 10.165, 7.523], [1.651, 9.374, 10.356], [8.923, 4.252, 15.576], [4.047, 4.688, 8.751], [1.264, 8.144, 6.437], [5.156, 1.198, 8.056], [0.493, 4.634, 6.336], [6.213, 7.824, 9.881], [6.45, 0.956, 11.845], [9.16, 3.001, 10.823], [9.471, 5.82, 8.083], [0.996, 1.225, 6.266], [10.416, 8.448, 5.533], [10.294, 2.211, 13.224], [2.024, 6.709, 6.19], [6.22, 2.295, 5.928], [6.49, 9.203, 6.475], [7.465, 2.416, 8.244], [5.609, 8.139, 7.331], [10.197, 7.029, 10.313], [2.268, 9.375, 6.149], [0.171, 0.999, 10.429], [5.518, 10.246, 5.74], [4.442, 4.972, 23.554], [2.773, 2.976, 18.027], [6.926, 10.221, 21.786], [8.401, 3.221, 23.173], [6.877, 4.64, 18.264], [7.703, 9.974, 16.471], [2.722, 2.093, 14.363], [1.676, 3.218, 21.787], [4.444, 8.47, 23.55], [6.923, 3.222, 21.79], [9.649, 3.23, 21.586], [4.444, 1.471, 23.551], [2.784, 0.072, 18.716], [5.811, 4.972, 22.081], [4.402, 10.223, 21.593], [8.444, 7.437, 15.784], [5.402, 3.316, 17.785], [1.676, 6.718, 21.79], [2.002, 1.466, 23.601], [9.696, 1.473, 23.539], [5.201, 1.494, 19.96], [0.563, 4.968, 22.072], [0.512, 5.034, 19.924], [7.256, 8.472, 23.602], [2.001, 4.966, 23.602], [6.069, 6.328, 17.551], [8.444, 5.303, 19.285], [3.198, 6.14, 14.336], [6.656, 8.254, 16.9], [0.566, 8.467, 22.07], [4.398, 6.723, 21.595], [3.263, 5.1, 19.637], [3.042, 8.147, 19.489], [8.601, 8.235, 18.403], [4.47, 6.913, 19.284], [7.796, 0.488, 18.998], [2.736, 4.112, 13.994], [0.566, 1.467, 22.069], [7.257, 1.47, 23.6], [1.006, 4.604, 15.118], [0.129, 2.155, 15.99], [7.114, 1.276, 17.269], [0.885, 0.934, 14.5], [2.002, 8.469, 23.601], [0.168, 8.527, 20.062], [6.925, 6.721, 21.791], [1.679, 10.218, 21.784], [9.698, 8.944, 16.254], [0.237, 4.025, 17.578], [0.117, 9.975, 17.771], [9.695, 4.973, 23.546], [4.294, 3.278, 19.463], [9.696, 8.469, 23.542], [8.402, 6.719, 23.174], [4.396, 3.226, 21.596], [9.649, 6.722, 21.585], [7.254, 4.971, 23.604], [3.147, 3.217, 23.18], [8.403, 10.219, 23.171], [5.814, 1.47, 22.079], [9.652, 10.222, 21.585], [3.149, 10.217, 23.177], [8.054, 2.984, 18.038], [4.591, 10.12, 19.285], [5.698, 8.437, 19.988], [1.854, 5.193, 18.261], [3.148, 6.717, 23.18], [5.814, 8.471, 22.079], [9.456, 10.097, 19.468], [5.74, 4.833, 19.897], [5.245, 0.694, 17.403], [9.78, 6.851, 19.409], [9.593, 3.413, 19.435], [1.122, 6.658, 14.23], [3.459, 1.282, 12.403], [7.566, 6.842, 14.047], [4.657, 5.963, 15.722], [8.037, 3.611, 13.201], [3.311, 6.365, 17.328], [0.752, 6.858, 18.051], [2.196, 0.396, 16.128], [9.816, 6.859, 13.074], [0.07, 1.421, 19.728], [4.121, 4.017, 15.427], [2.283, 8.637, 17.543], [6.971, 2.428, 15.504], [3.962, 2.047, 16.29], [1.303, 1.314, 17.874], [5.9, 7.651, 15.142], [1.675, 5.185, 12.358], [9.979, 10.113, 14.754], [0.977, 8.061, 15.734]]}, "structure_after_r2SCAN": {"cell_angstrom": [10.5, 10.5, 29.0], "elements": "O Si O O Si Si O O O O O Si O Si O Si O O Si O O O O Si Si O Si O Si O Si O O O Si Si O O Si O O O Si O Si O Si Si Si O O O Si Si O O O Si O O O O O O O Si O O O O O O O O O Hf Hf O O O O O O O O Hf O O O O O O O Hf O O O O O O Hf Hf O O O O Hf O Hf Hf O O O Hf Hf O O O O Hf O O O Hf O Hf O O O Hf Hf Hf O Hf O Hf O Hf Hf Hf Hf O O Hf Lu Lu Sc Lu Sc O O O O O O O Lu O Lu Lu O O O O", "tags": "10000011001001100010110110111100101010111001000100110000111000100000101021221112222212211222121221111221111112211112122111212222222222111122111111111111111111111111", "positions_angstrom": [[8.35, 9.434, 9.816], [5.124, 1.172, 6.418], [5.323, 3.706, 8.756], [8.865, 1.651, 6.121], [7.66, 2.62, 6.64], [10.136, 1.412, 7.091], [8.014, 1.236, 12.28], [3.643, 0.508, 10.613], [8.237, 4.099, 6.387], [4.528, 6.225, 8.762], [4.784, 8.661, 17.458], [8.641, 9.618, 8.248], [7.549, 8.554, 5.396], [0.707, 10.249, 11.283], [1.608, 0.224, 12.566], [0.167, 6.698, 8.782], [8.772, 8.165, 7.546], [3.753, 8.69, 9.223], [2.934, 10.012, 9.596], [9.89, 0.076, 7.969], [1.196, 3.322, 10.205], [5.362, 1.29, 12.948], [0.75, 8.021, 7.986], [7.586, 3.713, 14.671], [9.626, 7.672, 11.673], [2.434, 0.303, 8.282], [7.177, 8.782, 10.723], [7.952, 7.743, 11.742], [2.203, 4.144, 11.131], [3.311, 4.695, 10.149], [5.025, 7.752, 8.807], [9.002, 6.321, 5.578], [6.204, 1.813, 10.472], [10.246, 2.674, 8.12], [8.976, 2.55, 12.334], [6.013, 2.256, 8.953], [10.124, 9.19, 11.855], [3.163, 4.462, 7.359], [10.384, 2.492, 9.816], [3.156, 3.188, 12.07], [6.381, 9.873, 11.548], [3.552, 1.296, 6.038], [1.809, 5.321, 7.056], [6.638, 5.036, 14.769], [9.44, 5.14, 6.606], [1.423, 5.681, 8.609], [2.34, 0.419, 6.672], [10.412, 3.716, 15.903], [8.935, 7.883, 5.937], [7.305, 10.165, 7.523], [1.628, 9.367, 10.318], [8.956, 4.242, 15.466], [4.047, 4.688, 8.751], [1.264, 8.144, 6.437], [5.156, 1.198, 8.056], [0.493, 4.634, 6.336], [6.202, 7.85, 9.887], [6.479, 0.979, 11.851], [9.191, 3.063, 10.772], [9.471, 5.82, 8.083], [0.996, 1.225, 6.266], [10.416, 8.448, 5.533], [10.324, 2.26, 13.154], [2.024, 6.709, 6.19], [6.22, 2.295, 5.928], [6.49, 9.203, 6.475], [7.465, 2.416, 8.244], [5.609, 8.139, 7.331], [10.193, 7.025, 10.298], [2.268, 9.375, 6.149], [0.107, 0.977, 10.406], [5.518, 10.246, 5.74], [4.467, 4.958, 23.38], [2.802, 2.98, 17.868], [6.951, 10.207, 21.612], [8.426, 3.207, 22.999], [6.893, 4.638, 18.071], [7.726, 9.958, 16.306], [2.726, 2.077, 14.28], [1.701, 3.204, 21.613], [4.469, 8.456, 23.376], [6.948, 3.208, 21.616], [9.674, 3.216, 21.412], [4.469, 1.457, 23.376], [2.824, 0.087, 18.548], [5.836, 4.958, 21.906], [4.427, 10.209, 21.419], [8.448, 7.402, 15.675], [5.42, 3.307, 17.604], [1.702, 6.704, 21.615], [2.027, 1.452, 23.426], [9.721, 1.459, 23.365], [5.232, 1.488, 19.788], [0.588, 4.954, 21.898], [0.532, 5.029, 19.758], [7.281, 8.458, 23.427], [2.026, 4.952, 23.428], [6.072, 6.344, 17.414], [8.46, 5.306, 19.077], [3.222, 6.117, 14.204], [6.659, 8.258, 16.755], [0.591, 8.453, 21.896], [4.423, 6.709, 21.421], [3.289, 5.086, 19.485], [3.07, 8.15, 19.325], [8.631, 8.24, 18.231], [4.478, 6.902, 19.127], [7.823, 0.462, 18.836], [2.766, 4.084, 13.903], [0.592, 1.453, 21.895], [7.282, 1.456, 23.426], [1.049, 4.574, 15.059], [0.126, 2.123, 15.887], [7.158, 1.248, 17.116], [0.879, 0.902, 14.419], [2.027, 8.455, 23.427], [0.194, 8.508, 19.883], [6.95, 6.707, 21.617], [1.704, 10.205, 21.61], [9.704, 8.919, 16.13], [0.26, 3.979, 17.467], [0.131, 9.975, 17.607], [9.72, 4.959, 23.372], [4.335, 3.272, 19.298], [9.722, 8.456, 23.367], [8.427, 6.705, 23.0], [4.422, 3.212, 21.421], [9.674, 6.708, 21.411], [7.28, 4.957, 23.43], [3.172, 3.203, 23.005], [8.428, 10.206, 22.997], [5.839, 1.456, 21.905], [9.677, 10.208, 21.411], [3.174, 10.203, 23.003], [8.063, 2.966, 17.878], [4.622, 10.109, 19.119], [5.736, 8.421, 19.795], [1.878, 5.167, 18.114], [3.173, 6.703, 23.005], [5.84, 8.458, 21.904], [9.484, 10.077, 19.313], [5.78, 4.798, 19.718], [5.296, 0.666, 17.252], [9.806, 6.836, 19.233], [9.589, 3.404, 19.278], [1.159, 6.618, 14.137], [3.484, 1.252, 12.4], [7.584, 6.771, 13.952], [4.675, 5.96, 15.602], [8.054, 3.684, 13.099], [3.329, 6.346, 17.177], [0.767, 6.829, 17.868], [2.196, 0.336, 15.986], [9.823, 6.825, 13.024], [0.091, 1.41, 19.559], [4.172, 4.0, 15.285], [2.307, 8.652, 17.367], [7.022, 2.38, 15.346], [4.027, 2.034, 16.162], [1.333, 1.311, 17.743], [5.919, 7.621, 14.991], [1.638, 5.111, 12.293], [9.963, 10.101, 14.623], [0.991, 8.07, 15.583]]}, "run_times": ["melt and quench of 2 cells with the learned potential PET-MAD, 64 runs (164 atoms): 2,024 to 5,140 s each on 4 vCPUs (AMD EPYC, Intel Xeon).", "r²SCAN relaxation, 128 runs (164 atoms): 130 to 1,020 s each on 16 vCPUs (AMD EPYC, Intel Xeon).", "HSE06 single point, 4 runs (164 atoms): 425 to 596 s each on 16 vCPUs (AMD EPYC)."]}